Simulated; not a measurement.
{"formula": "CoMnO4", "space_group": "P-1", "property": "orbital make-up of the electronic states", "method": {"name": "r²SCAN+U (U = 2.3 eV on Co and 1.7 eV on Mn), with Löwdin's projections of the states", "program": "our DFT code", "known_error": "In our tests on eleven compounds of Cr to Ni, VASP's U, which acts on other orbitals than our DFT code's, gave the d states 1 to 9 points more of the valence edge, in one made the lowest empty state another band's, and moved the d states' centre up by up to 0.4 eV and the anion's p down by up to 0.6 in the five where those were compared, while another choice of orbitals often changes a share by 10 to 60% of itself."}, "notes": ["Our DFT code projects the states on free atoms' orbitals, made orthogonal by Löwdin's method, and our own script averages over energy, so counts and shares are approximate.", "A shell's centre is the mean energy of the middle 80% of its filled states, over all its element's atoms, and its marks are the means around their 10% and 90% points. Its count includes its share of the bonds, so a formally empty shell has one too.", "What a shell has below the lowest energy that is counted, as in the 2s bands of N, O and F, is left out, so its count can be short.", "Energies are from the valence-band top, and states are counted down to −12 eV. A shell may have gaps between its marks, so its centre is a mean and needn't be a level. Weight in a distant band can pull a mark far out, and the centre too.", "The U lowers the filled states of the shell that it acts on and raises the empty ones, so these figures depend on its size.", "The shares of the highest filled and the lowest empty state are means over any states that are degenerate with them. Those within 0.3 eV can differ, since a flatter band nearby can outweigh that state.", "The rest of the states lies in shells that aren't named, such as most elements' outer s, or in no orbital, as between the atoms. Most metals' empty p shells aren't projected on, so their neighbours' counts and shares take in part of that weight.", "The remaining notes are on the crystal's structure and ground state.", "In our tests on oxides, the gap in r²SCAN with a U missed measured ones by 0.5 eV on average, and was about as often too wide as too narrow.", "r²SCAN+U can choose the wrong magnetic order, or give one to a crystal that really has none.", "With a U, an order of the d orbitals can distort a crystal far more than it really does."], "caution": "The crystal's structure or ground state is in some doubt; see the notes after the results.", "structure": {"cell": {"a": 2.861, "b": 4.279, "c": 4.375, "alpha": 89.84, "beta": 89.17, "gamma": 89.18}, "sites": [["Co", "1a", 0, 0, 0], ["Mn", "1h", 0.5, 0.5, 0.5], ["O", "2i", 0.0005, 0.2922, 0.6867], ["O", "2i", 0.4928, 0.797, 0.8189]], "relaxed_in": "r²SCAN+U (U = 2.3 eV on Co and 1.7 eV on Mn)", "starting_structure": "a calculated one from the Materials Project"}, "values": {"filled_shells": {"Co 3d": {"electrons_per_atom": 6.9, "centre_eV": -3.75, "lower_mark_eV": -6.3, "upper_mark_eV": -1.3}, "Mn 3d": {"electrons_per_atom": 4.8, "centre_eV": -4.32, "lower_mark_eV": -6.6, "upper_mark_eV": -1.6}, "O 2p": {"electrons_per_atom": 4.9, "centre_eV": -3.44, "lower_mark_eV": -6.4, "upper_mark_eV": -0.7}}, "shares_within_0.3_eV_of_the_valence_band_top_percent": {"O 2p": 79, "Co 3d": 13, "Mn 3d": 7, "the rest": 1}, "shares_within_0.3_eV_of_the_conduction_band_bottom_percent": {"Co 3d": 59, "O 2p": 28, "Mn 3d": 9, "the rest": 4}, "shares_of_the_highest_filled_state_percent": {"O 2p": 97, "Co 3d": 2, "Mn 3d": 1}, "shares_of_the_lowest_empty_state_percent": {"Co 3d": 49, "Mn 3d": 30, "O 2p": 8, "the rest": 12}}, "ground_state": {"method": "r²SCAN+U", "program": "our DFT code", "energy_above_hull_meV_per_atom": 96, "magnetic_order": "antiferromagnetic"}, "notes_on_the_results": {"notes": ["The remaining notes are on the crystal's structure and ground state.", "The crystal's relaxation began in space group Imma with 12 atoms in the primitive cell, and didn't keep that symmetry.", "The pattern of the opposed spins is in doubt, since the order that was lowest in rougher runs seems to lack a change of structure by which the ground state gained.", "The electrons with a U may settle in several states, and this is the lowest that a search found in this cell."]}, "run_times": {"this_property": ["Our DFT code, r²SCAN+U single point with density of states (24 atoms, 144 k-points, 1,008-point k-mesh for the density of states, spin-polarised): 2.4 min on 16 vCPUs (AMD EPYC)."]}}